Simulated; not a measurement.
{"material": "amorphous Hf₂Sc₂O₇ on GaP", "family": "amorphous insulators on silicon, germanium and other cubic channels", "design": {"channel": "GaP", "host": "Hf", "guest": "Sc", "share": 0.5, "nitrogen": 0}, "what": "one cell of amorphous Hf₂Sc₂O₇", "formula": "Hf18Sc18O63", "method": "Quenched from the melt with the learned potential PET-MAD, which also gave the vibrations, and relaxed with its cell in r²SCAN (our DFT code). The gap with vibrations is from one snapshot, so its difference from the gap at rest is noisy. A gap is at Γ. It passes over one filled level for every 20 anions, and up to as many empty ones that are spread over fewer than ten atoms. The optical permittivity is from r²SCAN in VASP.", "check_against_measurements": {"summary": "This method failed its check, against internal photoemission from one group on 12 channels and photoemission from seven groups on silicon. Between channels, a change in the insulator's conduction edge over the channel's valence edge was 0.68 eV off (root mean square), where 0.5 was allowed and predicting no change gives 0.70. A change of insulator was 0.69 eV off for electrons, against 0.64, and 0.87 for holes, against 0.92. Without silica, both were about twice as far off as predicting no change. Against internal photoemission, the conduction edges of insulators other than silica lay 0.5 eV too low on silicon, on average, and 0.5 eV too high on germanium. Barriers for holes were 0.7 eV too high on average, and Al₂O₃'s and HfO₂'s on silicon 0.9 to 2.3 eV too high. Nine of the alloy channels weren't compared, SiGe among them. The channel's gap, which the barrier for electrons subtracts, is unchecked, as are the density, the permittivity and the bonds.", "properties": {}}, "caveats": ["By our own rule, a cell is partly crystallised if its cations' strongest Bragg peak is over half a perfect crystal's. Glassy ones have 0.15 to 0.4 of it, and some lie between.", "The hybrid's gaps of these glasses can miss those of real films by about 2 eV either way. Silica's is 9.9 eV against a measured 8.9 (Afanas'ev and Stesmans, 2000)."], "quench_ps": 14.1, "partly_crystallised": false, "density_g_cm3": 6.116, "optical_permittivity_zz": 3.925, "gap_ev": {"r2scan": 4.497, "hse06": 5.71, "dielectric_dependent_pbe0": 6.527, "dielectric_dependent_pbe0_with_vibrations": 6.123}, "cations": {"Hf": {"anions_around": 6.056, "median_bond_angstrom": 2.082}, "Sc": {"anions_around": 6.167, "median_bond_angstrom": 2.149}}, "largest_force_left_ev_angstrom": 0.049, "structure_from_learned_potential": {"lattice_angstrom": [[11.111, 0.0, 0.0], [0.0, 11.111, 0.0], [0.0, 0.0, 11.111]], "sites_fractional": [["Sc", 0.3336, 0.8682, 0.8442], ["Sc", 0.8028, 0.3549, 0.242], ["O", 0.5758, 0.1702, 0.9291], ["Hf", 0.2987, 0.6026, 0.3733], ["Hf", 0.6634, 0.6643, 0.1255], ["O", 0.7196, 0.2381, 0.6878], ["Sc", 0.8695, 0.095, 0.3515], ["Hf", 0.0094, 0.8688, 0.1138], ["O", 0.7024, 0.8356, 0.0879], ["O", 0.0466, 0.131, 0.3555], ["Sc", 0.3062, 0.6758, 0.0524], ["O", 0.1448, 0.9131, 0.2323], ["O", 0.5114, 0.9791, 0.1339], ["Hf", 0.6822, 0.0123, 0.1454], ["O", 0.4294, 0.9263, 0.3788], ["O", 0.0619, 0.0551, 0.0437], ["O", 0.255, 0.7572, 0.4541], ["Sc", 0.1424, 0.0932, 0.2048], ["O", 0.3135, 0.0784, 0.179], ["O", 0.2034, 0.5335, 0.5474], ["Hf", 0.3505, 0.8863, 0.5451], ["Sc", 0.8523, 0.9629, 0.6103], ["O", 0.9047, 0.5144, 0.8027], ["O", 0.7192, 0.9829, 0.7505], ["O", 0.1621, 0.2817, 0.4737], ["O", 0.3624, 0.6813, 0.8688], ["O", 0.3447, 0.7042, 0.2295], ["O", 0.5742, 0.8108, 0.8622], ["Hf", 0.6025, 0.3172, 0.0308], ["O", 0.0431, 0.7066, 0.607], ["Sc", 0.1424, 0.3648, 0.6265], ["O", 0.1644, 0.9473, 0.8384], ["Hf", 0.6005, 0.8525, 0.6889], ["O", 0.7875, 0.2949, 0.9563], ["Hf", 0.2646, 0.6083, 0.7119], ["Sc", 0.555, 0.5662, 0.5649], ["Sc", 0.0754, 0.3259, 0.322], ["Sc", 0.0896, 0.118, 0.5355], ["O", 0.1188, 0.7143, 0.0979], ["Hf", 0.086, 0.836, 0.4844], ["O", 0.1799, 0.279, 0.1884], ["O", 0.6873, 0.207, 0.1555], ["Sc", 0.8239, 0.6212, 0.668], ["Sc", 0.0178, 0.5627, 0.4774], ["Hf", 0.5935, 0.8597, 0.3941], ["Sc", 0.0796, 0.4976, 0.9007], ["O", 0.9232, 0.9082, 0.4293], ["O", 0.6644, 0.7201, 0.306], ["O", 0.8939, 0.7223, 0.183], ["O", 0.5053, 0.7696, 0.5406], ["O", 0.035, 0.7026, 0.3593], ["O", 0.7776, 0.2654, 0.3934], ["O", 0.0286, 0.9407, 0.637], ["O", 0.9331, 0.2473, 0.1979], ["O", 0.9543, 0.504, 0.0478], ["O", 0.5074, 0.6356, 0.0494], ["Sc", 0.3394, 0.9016, 0.2066], ["Hf", 0.0438, 0.8144, 0.7778], ["O", 0.7073, 0.4725, 0.1282], ["O", 0.2237, 0.5025, 0.0273], ["Sc", 0.7686, 0.8487, 0.9134], ["O", 0.0907, 0.3032, 0.9412], ["O", 0.8484, 0.6393, 0.4923], ["O", 0.6487, 0.6667, 0.7023], ["O", 0.9372, 0.4659, 0.3142], ["O", 0.2801, 0.163, 0.9368], ["O", 0.4422, 0.5536, 0.7044], ["O", 0.4296, 0.2965, 0.0744], ["O", 0.615, 0.4535, 0.9018], ["O", 0.7079, 0.4679, 0.5809], ["O", 0.9689, 0.4087, 0.5757], ["O", 0.1333, 0.1937, 0.6959], ["O", 0.7338, 0.6517, 0.9504], ["O", 0.9265, 0.1292, 0.8505], ["O", 0.4427, 0.9446, 0.6962], ["O", 0.1609, 0.5056, 0.3002], ["O", 0.2608, 0.7947, 0.6838], ["Hf", 0.0295, 0.5913, 0.1912], ["Hf", 0.8041, 0.4803, 0.944], ["O", 0.2064, 0.9827, 0.4986], ["O", 0.8855, 0.0009, 0.1845], ["O", 0.9543, 0.8434, 0.9425], ["O", 0.7065, 0.8778, 0.5351], ["Hf", 0.1114, 0.1263, 0.8617], ["O", 0.3259, 0.8604, 0.0249], ["Hf", 0.7392, 0.1482, 0.835], ["Hf", 0.8068, 0.3203, 0.5609], ["Sc", 0.9048, 0.1483, 0.0475], ["Hf", 0.5412, 0.6229, 0.8609], ["O", 0.4496, 0.5373, 0.4264], ["O", 0.8959, 0.1277, 0.5431], ["O", 0.857, 0.7931, 0.7396], ["O", 0.768, 0.0295, 0.9832], ["Hf", 0.2471, 0.3246, 0.0355], ["O", 0.1255, 0.6629, 0.8343], ["O", 0.2033, 0.4496, 0.7749], ["Sc", 0.4189, 0.1077, 0.0391], ["Sc", 0.8497, 0.755, 0.3604], ["O", 0.6969, 0.9914, 0.3267]]}, "structure_after_r2scan": {"lattice_angstrom": [[11.134, -0.085, -0.102], [-0.085, 10.841, 0.128], [-0.102, 0.128, 11.316]], "sites_fractional": [["Sc", 0.332, 0.8704, 0.8365], ["Sc", 0.8002, 0.3527, 0.2424], ["O", 0.5782, 0.158, 0.9347], ["Hf", 0.2956, 0.6025, 0.375], ["Hf", 0.6568, 0.6629, 0.1264], ["O", 0.718, 0.2305, 0.6846], ["Sc", 0.8748, 0.0917, 0.3506], ["Hf", 0.0135, 0.8722, 0.1068], ["O", 0.7019, 0.8351, 0.0823], ["O", 0.0522, 0.1283, 0.3556], ["Sc", 0.3095, 0.6772, 0.05], ["O", 0.1503, 0.9086, 0.2258], ["O", 0.5167, 0.9761, 0.1488], ["Hf", 0.6887, 0.0104, 0.1434], ["O", 0.4325, 0.9325, 0.3796], ["O", 0.0659, 0.0558, 0.0429], ["O", 0.255, 0.7611, 0.449], ["Sc", 0.145, 0.0916, 0.2079], ["O", 0.3145, 0.0796, 0.1717], ["O", 0.1996, 0.5372, 0.5497], ["Hf", 0.3527, 0.8894, 0.5404], ["Sc", 0.8524, 0.9657, 0.6145], ["O", 0.9038, 0.5209, 0.8104], ["O", 0.7222, 0.9803, 0.7562], ["O", 0.1436, 0.2946, 0.4773], ["O", 0.3606, 0.6846, 0.867], ["O", 0.3464, 0.7035, 0.2279], ["O", 0.5745, 0.8101, 0.8584], ["Hf", 0.6024, 0.311, 0.0298], ["O", 0.0329, 0.6996, 0.6118], ["Sc", 0.1294, 0.3691, 0.6311], ["O", 0.1629, 0.9445, 0.8385], ["Hf", 0.6013, 0.8518, 0.6871], ["O", 0.7891, 0.295, 0.9556], ["Hf", 0.2622, 0.6075, 0.7143], ["Sc", 0.5491, 0.5632, 0.57], ["Sc", 0.0756, 0.3271, 0.3165], ["Sc", 0.0891, 0.1195, 0.5367], ["O", 0.1214, 0.7121, 0.0949], ["Hf", 0.0869, 0.8325, 0.4948], ["O", 0.1849, 0.2802, 0.1905], ["O", 0.694, 0.2068, 0.1564], ["Sc", 0.8253, 0.6162, 0.6621], ["Sc", 0.0064, 0.5607, 0.4754], ["Hf", 0.5938, 0.8604, 0.3938], ["Sc", 0.0805, 0.4961, 0.9073], ["O", 0.9271, 0.9123, 0.4367], ["O", 0.6606, 0.7219, 0.3017], ["O", 0.8968, 0.7271, 0.1826], ["O", 0.5062, 0.767, 0.5392], ["O", 0.0332, 0.7066, 0.3635], ["O", 0.7747, 0.2606, 0.3915], ["O", 0.03, 0.942, 0.6394], ["O", 0.9349, 0.2495, 0.1995], ["O", 0.9563, 0.5029, 0.0522], ["O", 0.5027, 0.6318, 0.0466], ["Sc", 0.3428, 0.9003, 0.2104], ["Hf", 0.0386, 0.8113, 0.7795], ["O", 0.7073, 0.4728, 0.1275], ["O", 0.2346, 0.4995, 0.0211], ["Sc", 0.7686, 0.8488, 0.9116], ["O", 0.0883, 0.2981, 0.9504], ["O", 0.842, 0.6463, 0.4861], ["O", 0.6492, 0.6627, 0.7036], ["O", 0.9361, 0.466, 0.3178], ["O", 0.2822, 0.1632, 0.9311], ["O", 0.4382, 0.5524, 0.7093], ["O", 0.4335, 0.2895, 0.0725], ["O", 0.6145, 0.45, 0.9026], ["O", 0.7026, 0.4659, 0.5776], ["O", 0.9535, 0.4182, 0.5891], ["O", 0.1329, 0.1943, 0.6964], ["O", 0.7289, 0.6533, 0.9537], ["O", 0.9277, 0.1324, 0.8463], ["O", 0.4438, 0.9438, 0.6918], ["O", 0.1609, 0.5076, 0.2956], ["O", 0.2556, 0.7957, 0.6747], ["Hf", 0.0265, 0.5952, 0.1934], ["Hf", 0.8053, 0.4851, 0.9481], ["O", 0.2078, 0.9866, 0.5002], ["O", 0.8938, 0.9987, 0.1848], ["O", 0.9534, 0.8401, 0.9394], ["O", 0.7003, 0.8943, 0.5364], ["Hf", 0.1128, 0.1265, 0.861], ["O", 0.339, 0.8748, 0.0181], ["Hf", 0.7419, 0.1486, 0.8374], ["Hf", 0.801, 0.3154, 0.5576], ["Sc", 0.9132, 0.1585, 0.0443], ["Hf", 0.5393, 0.6212, 0.8611], ["O", 0.4433, 0.533, 0.4323], ["O", 0.8995, 0.1331, 0.5423], ["O", 0.8541, 0.7925, 0.736], ["O", 0.7784, 0.0317, 0.9858], ["Hf", 0.2534, 0.3181, 0.0385], ["O", 0.1289, 0.6644, 0.8368], ["O", 0.1939, 0.4478, 0.7773], ["Sc", 0.4175, 0.0879, 0.0326], ["Sc", 0.8502, 0.7665, 0.3534], ["O", 0.7113, 0.9807, 0.3212]]}, "run_times": ["r²SCAN and HSE06 on the channel's crystal in our DFT code (8 atoms): 15 s on 16 vCPUs (AMD EPYC).", "melt, quench and vibrations of the glass with PET-MAD, 6 runs (99 atoms): 1,914 to 2,050 s each on 4 vCPUs (AMD EPYC).", "r²SCAN relaxation of the glass in our DFT code, 6 runs (99 atoms): 105 to 473 s each on 16 vCPUs (AMD EPYC, Intel Xeon).", "levels of the glass in our DFT code, once with HSE06 and twice with dielectric-dependent PBE0, 6 runs (99 atoms): 345 to 867 s each on 16 vCPUs (AMD EPYC, Intel Xeon).", "melt and quench of the insulator on the channel with PET-MAD, 10 runs (221 atoms): 519 to 1,224 s each on 16 vCPUs (AMD EPYC, Intel Xeon).", "r²SCAN relaxation of the stack in our DFT code, 10 runs (221 atoms): 170 to 660 s each on 16 vCPUs (AMD EPYC, Intel Xeon)."]}